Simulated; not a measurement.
{"formula": "K5MnCl8", "space_group": "Cmmm", "property": "orbital make-up of the electronic states", "method": {"name": "r²SCAN+U+rVV10 (U = 1.7 eV on Mn), with Löwdin's projections of the states", "program": "our DFT code", "known_error": "In our tests on eleven compounds of Cr to Ni, VASP's U, which acts on other orbitals than our DFT code's, gave the d states 1 to 9 points more of the valence edge, in one made the lowest empty state another band's, and moved the d states' centre up by up to 0.4 eV and the anion's p down by up to 0.6 in the five where those were compared, while another choice of orbitals often changes a share by 10 to 60% of itself."}, "notes": ["Our DFT code projects the states on free atoms' orbitals, made orthogonal by Löwdin's method, and our own script averages over energy, so counts and shares are approximate.", "A shell's centre is the mean energy of the middle 80% of its filled states, over all its element's atoms, and its marks are the means around their 10% and 90% points. Its count includes its share of the bonds, so a formally empty shell has one too.", "Energies are from the valence-band top, and states are counted down to −12 eV, or −17 for K 3p and Cl 3p. A shell may have gaps between its marks, so its centre is a mean and needn't be a level. Weight in a distant band can pull a mark far out, and the centre too.", "The U lowers the filled states of the shell that it acts on and raises the empty ones, so these figures depend on its size.", "The shares of the highest filled and the lowest empty state are means over any states that are degenerate with them. Those within 0.3 eV can differ, since a flatter band nearby can outweigh that state.", "The rest of the states lies in shells that aren't named, such as most elements' outer s, or in no orbital, as between the atoms. Most metals' empty p shells aren't projected on, so their neighbours' counts and shares take in part of that weight.", "The remaining notes are on the crystal's structure and ground state.", "In our tests on five chlorides and bromides, the gap in r²SCAN with a U was up to 1.5 eV too narrow.", "r²SCAN+U+rVV10 can choose the wrong magnetic order, or give one to a crystal that really has none."], "caution": "The crystal's structure or ground state is in some doubt; see the notes after the results.", "structure": {"cell": {"a": 8.676, "b": 12.358, "c": 8.627}, "sites": [["K", "2a", 0, 0, 0], ["K", "8m", 0.25, 0.25, 0.2537], ["Mn", "2d", 0, 0, 0.5], ["Cl", "4i", 0, 0.246, 0], ["Cl", "4j", 0, 0.2125, 0.5], ["Cl", "8o", 0.191, 0, 0.3097]], "relaxed_in": "r²SCAN+U+rVV10 (U = 1.7 eV on Mn)", "starting_structure": "a calculated one, made by putting other elements into a structure from the Materials Project or the Crystallography Open Database and relaxing it with the learned potential PET-OMat"}, "values": {"filled_shells": {"K 3p": {"electrons_per_atom": 6.0, "centre_eV": -11.55, "lower_mark_eV": -11.7, "upper_mark_eV": -11.4}, "Mn 3d": {"electrons_per_atom": 5.0, "centre_eV": -3.65, "lower_mark_eV": -4.5, "upper_mark_eV": -1.4}, "Cl 3p": {"electrons_per_atom": 5.7, "centre_eV": -1.43, "lower_mark_eV": -3.0, "upper_mark_eV": -0.7}}, "shares_within_0.3_eV_of_the_valence_band_top_percent": {"Cl 3p": 76, "Mn 3d": 23, "the rest": 2}, "shares_within_0.3_eV_of_the_conduction_band_bottom_percent": {"Cl 3p": 58, "Mn 3d": 39, "the rest": 3}, "shares_of_the_highest_filled_state_percent": {"Cl 3p": 76, "Mn 3d": 22, "the rest": 2}, "shares_of_the_lowest_empty_state_percent": {"Cl 3p": 57, "Mn 3d": 39, "the rest": 4}, "other_spins_edge_below_the_valence_band_top_eV": 0.61, "other_spins_edge_above_the_conduction_band_bottom_eV": 2.65, "top_and_bottom_have_opposite_spins": false}, "ground_state": {"method": "r²SCAN+U+rVV10", "program": "our DFT code", "energy_above_hull_meV_per_atom": 50, "magnetic_order": "ferromagnetic", "kind_of_order_is_decided_in_this_method": false}, "notes_on_the_results": {"notes": ["The highest energy at which K 3p holds most of the states is −11.23 eV, and the next band begins 6.65 eV above that.", "The remaining notes are on the crystal's structure and ground state.", "The magnetic order is undecided, since the lowest states are too close to rank with confidence. The spins lie 7.5 Å or more apart and hardly couple, so they would be paramagnetic at all but the lowest temperatures.", "The electrons with a U may settle in several states, and this is the lowest that a search found in this cell."]}, "run_times": {"this_property": ["Our DFT code, r²SCAN+U+rVV10 single point with density of states (14 atoms, 4×4×4 k-mesh, 448-point k-mesh for the density of states, spin-polarised): 96 s on 16 vCPUs (Intel Xeon)."]}}